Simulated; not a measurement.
{"formula": "CsSnCl3", "space_group": "Pm-3m", "property": "a U for most anions' p and metals' d shells, and the gap", "method": {"name": "ACBN0, starting from the crystal as relaxed in r²SCAN+rVV10", "program": "Octopus 16.4; Quantum ESPRESSO 7.5", "run_in": "PBEsol+U by ACBN0", "as_run": ["Octopus calculated a U, less its J, for each shell below, from its own orbitals and occupations by ACBN0, self-consistently in PBEsol, without spin or spin–orbit coupling and with no atom moved."], "by_quantity": ["band gap: PBEsol with ACBN0's U's"], "in_general": "ACBN0 gives most anions' p shells and most metals' filled or filling d shells a U, from their Hartree–Fock energy, self-consistently in PBEsol without spin–orbit coupling. Its orbitals aren't orthogonalised, which can change gaps by 1 eV. A magnet starts from its ground state's order, and its orbitals' states aren't searched. On 67 crystals, four magnetic, our tests missed measured gaps by 0.5 eV on average, and by up to 2.4. Octopus calculates the U's and the bands, and Quantum ESPRESSO checks the gap with the same U's. Our own scripts read the gaps from them."}, "notes": ["Octopus calculated a U, less its J, for each shell below, from its own orbitals and occupations by ACBN0, self-consistently in PBEsol, without spin or spin–orbit coupling and with no atom moved.", "Hubbard U: Sn 4d 17.16 and Cl 3p 5.83 eV. No other shell gets one. A state counts towards a U by its share on that shell, so the U is smaller, often by half, where the shell's band mixes with another.", "The band edges were sought on the k-mesh, and at the ground state's own edges and nearest valleys."], "values": {"band_gap_by_ACBN0_in_eV": 1.21, "mean_U_of_the_most_electronegative_anion's_p_shell_by_ACBN0_in_eV": 5.8}, "structure": {"cell": {"a": 5.521}, "sites": [["Cs", "1a", 0, 0, 0], ["Sn", "1b", 0.5, 0.5, 0.5], ["Cl", "3c", 0, 0.5, 0.5]], "relaxed_in": "r²SCAN+rVV10", "starting_structure": "a calculated one from the Materials Project"}, "notes_on_the_results": {"notes": ["Band gap: those U's give 1.21 eV (Quantum ESPRESSO, which checks it, gives 1.20 eV). It is direct. In plain PBEsol, on the same structure, the gap is 0.58 eV."]}, "run_times": {"this_calculation": ["Octopus, PBEsol ACBN0 self-consistent DFT+U ground state with a second run without U (5 atoms, 4×4×4 k-mesh, 34×34×34 real-space grid): 5.8 min on 16 vCPUs (AMD EPYC)."]}}